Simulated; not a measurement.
{"fragment": "(CH3)3CNH2", "formula": "C4H11N", "covered_by": "N(CH3)2*, 4 in the cell, or 3.6 a nm²", "face": "Mo(110)", "about": "Part of a network of reactions for the thermal atomic layer deposition of Mo on itself. The slab was cut from the crystal at rev-vdW-DF2's lattice (a = 3.149 Å), and is 6.7 Å thick, with its lowest 50% of atoms held. In rev-vdW-DF2's tests of this slab with Cl, CO and an adatom, a finer k-mesh than the energies' moved an energy of adsorption by up to 0.03 eV (1.5%), a wider cell (where the site was the same) by 0.02 eV (0.8%), and more held layers by 0.02 eV (0.9%), where the percentages are of those energies' mean size. ", "method": "Plane-wave PAW DFT in our DFT code. rev-vdW-DF2 made the structures and vibrations, from starts that learned potentials proposed, and r²SCAN+rVV10, optB88-vdW and RPBE are single points on those structures. optB88-vdW is close kin to rev-vdW-DF2, so their agreement shows little. RPBE has no dispersion, so it binds large fragments too weakly, to the slab and to each other. A star marks what is adsorbed. Energies are electronic, with no zero-point energy unless they say so. PET-MAD ran with D3 dispersion. The slab is Mo64, with its lowest 32 atoms held, in a cell of 1.12 nm² by 25 Å, with a dipole correction. Its k-mesh is 2×2 shifted for structures and 3×3 for energies, which are extrapolated from a Gaussian smearing of 0.2 eV. Each energy had a search for lower electronic states. rev-vdW-DF2's also tested for a magnet, and the other methods have spin only where it found one. In a bond or a structure the slab's atoms are marked (s) and the layer's (l), and z is from the slab's highest atom under the layer alone. Atoms count as bonded within 1.22 times the sum of their covalent radii plus 0.1 Å, and hollows of different stacking aren't told apart. Wavenumbers are with the slab held still, so by the reduced mass the stretch of a bond to one of its atoms is too low, by up to about half where that atom is much the lighter. The layer is held still too, so the stretch of a heavy atom's bond to one of its light atoms can be several times too low. The layer's copies are spectators, and whatever the equation names is added to them. Every structure has that same count, which stay whole on the slab but are arranged anew, and its energy is taken against the layer alone, as its own search arranged it, which needn't be the lowest way. What is added can squeeze the spectators into the rest of a small cell, which can cost more than on a wide face at this coverage. Only a metal atom that is added, bare or in a complex, may bond to spectators, and not if one of its ligands is their like. Any other bond to one counts as another species, and so as another step. Whether such a layer would form, or last at a process's temperature, isn't tested here.", "the_layer_alone_in_rev-vdW-DF2": {"copies_by_their_bonds": {"N to 2 Mo": 4}}, "known_errors": ["Against 9 binding energies of H, O and small molecules on Ru, Rh and Ir, derived from measurements, the mean absolute error was 0.33 eV (29% of the mean size) in rev-vdW-DF2, 0.49 (43%) in r²SCAN+rVV10, 0.33 (29%) in optB88-vdW and 0.29 (25%) in RPBE. In rev-vdW-DF2, all of them were too strong. RPBE's error is mostly that of NH₃ and two alkanes, which it binds too weakly or not at all. In rev-vdW-DF2, 7 differences between them of over 0.2 eV (0.61 on average) were 25% off, and 100% had the right sign. So rev-vdW-DF2 missed our pass mark (0.2 eV and 25%, with differences under 50% off and 85% right in sign). Trends between faces are barely tested. No measured case had a halogen, a precursor or a large ligand, or was on Mo or a compound.", "That check is of clean faces. Among spectators only two values were checked, water's binding among O on Ru and CO's barrier to burning among O on Rh (with 0.44 of a layer, against the measured 0.5), and the mean absolute error was 0.18 eV (20% of the mean size) in rev-vdW-DF2, 0.33 (37%) in r²SCAN+rVV10, 0.18 (21%) in optB88-vdW and 0.27 (30%) in RPBE. These are too few for a pass.", "A lower arrangement may exist. A fragment that is no step's reactant has seldom had such a start.", "Of 161 random states and tops on covered faces, a search twice as long from another seed found one lower by over 0.1 eV for 29 (18%), by 1.12 eV at most, and only a higher one for 25. It found one for 1 of the 2 that had none.", "In 14 random cases with no spin in the narrower cells, VASP's r²SCAN+rVV10 gave the saddles' heights over their two ends within 0.008 eV of this program's on average (1.0% of their mean size), and 0.04 eV at worst."], "search": "The learned potential PET-MAD relaxed 72 starts, and then 32 changes to the lowest. Another learned potential relaxed the lowest again. DFT relaxed 5 of the proposed structures. The given state is from one that was taken from the path of a step.", "reaction": "(CH3)3CNH2(g) → (CH3)3CNH2*", "its_energy_eV": {"covered": {"rev-vdW-DF2": -0.18, "r²SCAN+rVV10": -0.31, "optB88-vdW": -0.34, "RPBE": 1.5, "range": "1.84 eV, 316% of their mean size (0.16 eV without RPBE)", "signs": "differ, but only by RPBE's"}, "clean": {"rev-vdW-DF2": -1.34, "r²SCAN+rVV10": -1.49, "optB88-vdW": -1.4, "RPBE": -0.36}}, "rise_from_the_clean_face_eV": {"rev-vdW-DF2": 1.16, "r²SCAN+rVV10": 1.18, "optB88-vdW": 1.06, "RPBE": 1.86, "range": "0.80 eV, 61% of their mean size (0.12 eV without RPBE)", "signs": "agree"}, "in_rev-vdW-DF2": {"bonded": "N to 1 Mo", "bonded_on_the_clean_face": "N to 1 Mo", "bonds_to_the_slab_Å": {"N14–Mo(s)": [2.38]}, "own_bonds_Å": {"C1–C5": 1.52, "C5–C6": 1.53, "C5–C10": 1.53, "C5–N14": 1.5}, "bader_charge_e": -0.02, "bader_charges_e": {"C1": 0.02, "C5": 0.33, "C6": 0.01, "C10": 0.0, "N14": -1.02}, "work_function_eV": {"the_layer_alone": 3.21, "with_it": 2.85}, "wavenumbers_cm-1": "63 89 105 113 120 175 236 278 302 321 366 394 427 488 516 737 863 906 920 939 961 987 1040 1090 1183 1236 1296 1340 1349 1373 1416 1422 1427 1438 1451 1456 1548 2888 2925 2929 2974 2993 2997 3003 3012 3014 3276 3345", "to_the_nearest_spectators_Å": ["H16–H(l) 2.07", "H4–H(l) 2.10", "H4–H(l) 2.10"], "structure_Å": "C1 0.00 0.00 3.81; H2 0.40 -1.02 3.97; H3 -0.64 0.26 4.67; H4 -0.61 -0.01 2.90; C5 1.13 1.00 3.64; C6 2.09 0.94 4.83; H7 1.56 1.19 5.77; H8 2.52 -0.07 4.94; H9 2.92 1.66 4.72; C10 0.56 2.41 3.48; H11 1.36 3.17 3.40; H12 -0.06 2.67 4.35; H13 -0.06 2.48 2.57; N14 1.87 0.62 2.39; H15 2.28 -0.32 2.52; H16 2.67 1.25 2.28; Mo(s) 1.36 0.48 0.07; H(l) 3.98 2.70 2.97; H(l) -2.03 -1.54 3.02; H(l) -2.54 0.79 2.82"}, "run_times": ["a search for a fragment's layers with the learned potential PET-MAD (136 atoms): 2,316 s on 16 vCPUs (AMD EPYC).", "anneals by molecular dynamics, and relaxations with a learned potential, and not DFT (100 atoms): 126 s on one shared H100.", "relaxations with a learned potential, and not DFT, 2 runs (100 to 116 atoms): 1 to 2 s each on one shared H100.", "rev-vdW-DF2 relaxation of a slab in our DFT code, 10 runs (100 to 116 atoms): 68 to 453 s each on 16 vCPUs (AMD EPYC, Intel Xeon).", "rev-vdW-DF2 single point on a slab in our DFT code, with a search for lower electronic states, 3 runs (100 to 116 atoms): 123 to 361 s each on 16 vCPUs (AMD EPYC, Intel Xeon).", "a search for a fragment's poses with the learned potential PET-MAD (80 atoms): 191 s on 16 vCPUs (AMD EPYC).", "a search for a fragment's poses among spectators with the learned potential PET-MAD (116 atoms): 559 s on 16 vCPUs (AMD EPYC).", "r²SCAN+rVV10 single point on a slab in our DFT code, with a search for lower electronic states, 2 runs (100 to 116 atoms): 133 to 298 s each on 16 vCPUs (AMD EPYC, Intel Xeon).", "optB88-vdW single point on a slab in our DFT code, with a search for lower electronic states, 2 runs (100 to 116 atoms): 53 to 80 s each on 16 vCPUs (AMD EPYC).", "RPBE single point on a slab in our DFT code, with a search for lower electronic states, 2 runs (100 to 116 atoms): 39 to 49 s each on 16 vCPUs (AMD EPYC).", "rev-vdW-DF2 force constants of an adsorbate by finite differences in our DFT code, 3 runs (116 atoms): 444 to 1,453 s each on 16 vCPUs (AMD EPYC, Intel Xeon)."]}